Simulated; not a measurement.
{"material": "β-Al₁.₂₅In₀.₅Ga₀.₂₅O₃/β-Ga₂O₃ on β-Ga₂O₃(010)", "family": "junctions of β-Ga₂O₃'s alloys", "design": {"substrate": "beta-Ga2O3", "face": "010", "first": "beta-Al1.25In0.5Ga0.25O3", "second": "beta-Ga2O3"}, "junction": "β-Al₁.₂₅In₀.₅Ga₀.₂₅O₃/β-Ga₂O₃ on β-Ga₂O₃(010)", "structure": "β-gallia", "substrate": "β-Ga₂O₃", "face": "(010)", "method": {"program": "dft", "version": "0.2.0 for most permittivities and relaxations of superlattices", "settings": "PAW at 520 eV. Each layer is relaxed in r²SCAN as a strained bulk crystal. Its band edges are those of a dielectric-dependent hybrid, which is PBE0 with its share of exact exchange set once to the inverse of the layer's electronic permittivity in r²SCAN. r²SCAN adds the shifts from a finer k-mesh and from spin–orbit coupling. The potentials at the atoms of an r²SCAN superlattice line up the two layers, whose middles are held while the interfaces relax, and the barriers are the mean of its two interfaces'."}, "check_against_measurements": {"summary": "The barrier for electrons was compared with 10 measured junctions of β-(Al,Ga)₂O₃ on β-Ga₂O₃ (Bhuiyan et al., 2020, 2021 and 2023; Wakabayashi et al., 2018), each a valence offset from photoemission plus measured gaps, with up to 52% Al, which was rounded to eighths. Its mean error was 0.07 eV in a value and 0.12 eV in a change between two junctions, but nine of the ten come from one laboratory and are uncertain by 0.15 to 0.2 eV, and four are on (100), which isn't offered here since its calculated value depends by up to 0.2 eV on where the alloy's cell is cut. The barrier for holes, on which the type of alignment rests, failed its check, and the face's effect, alloys with In or more Al, other substrates and the gaps are unchecked.", "properties": {"barrier for electrons": {"bar": "met", "least_change_taken_as_resolved": "0.2 eV"}}, "failed": {"barrier for holes": "an error in a change of 0.133 eV, against a bar of 0.06 and 0.125 for predicting no change"}}, "warnings": "An alloy is one small ordered cell, the interfaces are undoped, and the atoms don't vibrate. Whether a layer could be grown, or would relax its strain, separate or take another structure, is untested.", "definitions": "The barrier for electrons is the second layer's conduction edge less the first's, and that for holes is the first's valence edge less the second's. Of the four methods, the last is the result, and the only one that the check against measurements speaks of. The substrate only sets the lattice in the plane. Strain is positive under tension, against a lattice that in an alloy is interpolated linearly between calculated ones.", "barriers_from_the_first_layer_into_the_second_eV": {"r²SCAN": {"electrons": -0.407, "holes": 0.155}, "HSE06": {"electrons": -0.306, "holes": 0.13}, "dielectric-dependent hybrid": {"electrons": -0.428, "holes": -0.12}, "that hybrid with spin–orbit coupling": {"electrons": -0.429, "holes": -0.121}}, "calculated_alignment": "straddling (type I)", "layers": [{"material": "β-Al₁.₂₅In₀.₅Ga₀.₂₅O₃", "is_an_ordered_model_of_an_alloy": true, "strains_along_the_cell_vectors_in_the_plane_percent": [0.22, -0.69], "principal_strains_in_the_plane_percent": [-1.27, 0.47], "strain_along_the_growth_percent": 0.75, "mean_bonds_A": {"In–O": 2.134, "Al–O": 1.972, "Al–O in tetrahedra": 1.783, "Ga–O in tetrahedra": 1.824}, "electronic_permittivity_r2scan": 3.33, "share_of_exact_exchange": 0.301, "orbitals_of_the_edges_r2scan": {"valence": {"O 2p": 0.969, "Al 3p": 0.019}, "conduction": {"O 2s": 0.273, "O 2p": 0.115, "In 5s": 0.261, "In 5p": 0.022, "Al 3s": 0.174, "Al 3p": 0.009, "Ga 4s": 0.144}}, "gap_eV": {"r²SCAN": 3.276, "HSE06": 4.346, "dielectric-dependent hybrid": 5.589, "that hybrid with spin–orbit coupling": 5.59}, "structure_before_relaxing_A": {"symbols": ["O", "O", "O", "O", "O", "O", "O", "O", "O", "O", "O", "O", "In", "In", "Al", "Al", "Al", "Al", "Al", "Ga"], "cell": [[5.809, 0.0, 0.0], [-2.925066, 11.899769, 0.0], [0.0, 0.0, 3.05942]], "positions": [[0.156354, 1.963462, 0.0], [2.764431, 2.05866, 0.0], [0.04208, 5.902285, 0.0], [2.841854, 5.997484, 0.0], [0.119503, 9.841109, 0.0], [2.72758, 9.936307, 0.0], [4.304387, 0.047599, 1.52971], [1.582036, 3.891225, 1.52971], [4.190113, 3.986423, 1.52971], [-1.306179, 7.913346, 1.52971], [1.301898, 8.008545, 1.52971], [-1.420453, 11.85217, 1.52971], [2.990452, 4.045922, 0.0], [-0.106518, 7.853848, 0.0], [1.356015, 1.903963, 1.52971], [1.527919, 9.995806, 1.52971], [4.354899, 1.070979, 0.0], [-1.470965, 10.82879, 0.0], [-0.008432, 4.878905, 1.52971], [2.892366, 7.020864, 1.52971]]}, "structure_after_relaxing_A": {"symbols": ["O", "O", "O", "O", "O", "O", "O", "O", "O", "O", "O", "O", "In", "In", "Al", "Al", "Al", "Al", "Al", "Ga"], "cell": [[5.809, 0.0, 0.0], [-2.925066, 11.899769, 0.0], [0.0, 0.0, 3.074886]], "positions": [[0.1511, 1.742636, 0.0], [2.724637, 1.835221, 0.0], [0.077557, 5.701297, 0.0], [2.804327, 6.116654, 0.0], [0.156726, 10.068275, 0.0], [2.720394, 10.160641, 0.0], [4.319425, 0.119323, 1.537443], [1.414501, 3.685372, 1.537443], [4.323824, 3.931328, 1.537443], [-1.394693, 8.044784, 1.537443], [1.43553, 8.239905, 1.537443], [-1.445135, 11.78812, 1.537443], [2.93513, 3.978178, 0.0], [-0.026764, 7.884474, 0.0], [1.288566, 1.720147, 1.537443], [1.572087, 10.191712, 1.537443], [4.338347, 0.999544, 0.0], [-1.460451, 10.894951, 0.0], [0.015272, 4.7797, 1.537443], [2.88896, 7.11543, 1.537443]]}}, {"material": "β-Ga₂O₃", "is_an_ordered_model_of_an_alloy": false, "strains_along_the_cell_vectors_in_the_plane_percent": [0.0, 0.0], "principal_strains_in_the_plane_percent": [0.0, 0.0], "strain_along_the_growth_percent": -0.0, "mean_bonds_A": {"Ga–O": 1.998, "Ga–O in tetrahedra": 1.844}, "electronic_permittivity_r2scan": 3.77, "share_of_exact_exchange": 0.265, "orbitals_of_the_edges_r2scan": {"valence": {"O 2p": 0.986, "Ga 4p": 0.005, "Ga 3d": 0.007}, "conduction": {"O 2s": 0.318, "O 2p": 0.009, "Ga 4s": 0.66, "Ga 4p": 0.012}}, "gap_eV": {"r²SCAN": 3.023, "HSE06": 4.17, "dielectric-dependent hybrid": 5.04, "that hybrid with spin–orbit coupling": 5.041}, "structure_before_relaxing_A": {"symbols": ["O", "O", "O", "O", "O", "O", "O", "O", "O", "O", "O", "O", "Ga", "Ga", "Ga", "Ga", "Ga", "Ga", "Ga", "Ga"], "cell": [[5.809, 0.0, 0.0], [-2.925066, 11.899769, 0.0], [0.0, 0.0, 3.039]], "positions": [[0.156354, 1.963462, 0.0], [2.764431, 2.05866, 0.0], [0.04208, 5.902285, 0.0], [2.841854, 5.997484, 0.0], [0.119503, 9.841109, 0.0], [2.72758, 9.936307, 0.0], [4.304387, 0.047599, 1.5195], [1.582036, 3.891225, 1.5195], [4.190113, 3.986423, 1.5195], [-1.306179, 7.913346, 1.5195], [1.301898, 8.008545, 1.5195], [-1.420453, 11.85217, 1.5195], [2.990452, 4.045922, 0.0], [-0.106518, 7.853848, 0.0], [1.356015, 1.903963, 1.5195], [1.527919, 9.995806, 1.5195], [4.354899, 1.070979, 0.0], [-1.470965, 10.82879, 0.0], [-0.008432, 4.878905, 1.5195], [2.892366, 7.020864, 1.5195]]}, "structure_after_relaxing_A": {"symbols": ["O", "O", "O", "O", "O", "O", "O", "O", "O", "O", "O", "O", "Ga", "Ga", "Ga", "Ga", "Ga", "Ga", "Ga", "Ga"], "cell": [[5.809, 0.0, 0.0], [-2.925066, 11.899769, 0.0], [0.0, 0.0, 3.038931]], "positions": [[0.15384, 1.95406, 0.0], [2.766487, 2.062662, 0.0], [0.036774, 5.905395, 0.0], [2.84716, 5.994374, 0.0], [0.117447, 9.837107, 0.0], [2.730094, 9.945709, 0.0], [4.309693, 0.04449, 1.519465], [1.57998, 3.887223, 1.519465], [4.192627, 3.995825, 1.519465], [-1.308693, 7.903944, 1.519465], [1.303954, 8.012546, 1.519465], [-1.425759, 11.855279, 1.519465], [2.983887, 4.061075, 0.0], [-0.099953, 7.838694, 0.0], [1.36258, 1.88881, 1.519465], [1.521354, 10.01096, 1.519465], [4.352297, 1.077577, 0.0], [-1.468363, 10.822192, 0.0], [-0.00583, 4.872308, 1.519465], [2.889764, 7.027461, 1.519465]]}}], "superlattice": {"thicknesses_A": {"β-Al₁.₂₅In₀.₅Ga₀.₂₅O₃": 10.8, "β-Ga₂O₃": 10.6}, "atoms_held": [2, 5, 9, 12, 16, 19, 22, 25, 29, 32, 36, 39, 44, 47, 50, 53, 58, 61, 64, 67, 71, 74, 78, 81, 85, 88, 93, 96, 100, 103, 107, 110, 113, 116, 121, 124, 127, 130, 135, 138], "structure_before_relaxing_A": {"symbols": ["O", "O", "O", "O", "O", "O", "O", "O", "O", "O", "O", "O", "O", "O", "O", "O", "O", "O", "O", "O", "O", "O", "O", "O", "O", "O", "O", "O", "O", "O", "O", "O", "O", "O", "O", "O", "O", "O", "O", "O", "O", "O", "In", "In", "In", "In", "In", "In", "In", "Al", "Al", "Al", "Al", "Al", "Al", "Al", "Al", "Al", "Al", "Al", "Al", "Al", "Al", "Al", "Al", "Al", "Ga", "Ga", "Ga", "Ga", "O", "O", "O", "O", "O", "O", "O", "O", "O", "O", "O", "O", "O", "O", "O", "O", "O", "O", "O", "O", "O", "O", "O", "O", "O", "O", "O", "O", "O", "O", "O", "O", "O", "O", "O", "O", "O", "O", "O", "O", "O", "O", "Ga", "Ga", "Ga", "Ga", "Ga", "Ga", "Ga", "Ga", "Ga", "Ga", "Ga", "Ga", "Ga", "Ga", "Ga", "Ga", "Ga", "Ga", "Ga", "Ga", "Ga", "Ga", "Ga", "Ga", "Ga", "Ga", "Ga", "Ga"], "cell": [[5.809, 0.0, 0.0], [-2.925066, 11.899769, 0.0], [0.0, 0.0, 21.398359]], "positions": [[0.1511, 1.742636, 0.0], [0.1511, 1.742636, 3.074886], [0.1511, 1.742636, 6.149772], [0.1511, 1.742636, 9.224658], [2.724637, 1.835221, 3.074886], [2.724637, 1.835221, 6.149772], [2.724637, 1.835221, 9.224658], [0.077557, 5.701297, 0.0], [0.077557, 5.701297, 3.074886], [0.077557, 5.701297, 6.149772], [0.077557, 5.701297, 9.224658], [2.804327, 6.116654, 3.074886], [2.804327, 6.116654, 6.149772], [2.804327, 6.116654, 9.224658], [0.156726, 10.068275, 0.0], [0.156726, 10.068275, 3.074886], [0.156726, 10.068275, 6.149772], [0.156726, 10.068275, 9.224658], [2.720394, 10.160641, 3.074886], [2.720394, 10.160641, 6.149772], [2.720394, 10.160641, 9.224658], [4.319425, 0.119323, 1.537443], [4.319425, 0.119323, 4.612329], [4.319425, 0.119323, 7.687215], [1.414501, 3.685372, 1.537443], [1.414501, 3.685372, 4.612329], [1.414501, 3.685372, 7.687215], [1.414501, 3.685372, 10.762101], [4.323824, 3.931328, 1.537443], [4.323824, 3.931328, 4.612329], [4.323824, 3.931328, 7.687215], [-1.394693, 8.044784, 1.537443], [-1.394693, 8.044784, 4.612329], [-1.394693, 8.044784, 7.687215], [-1.394693, 8.044784, 10.762101], [1.43553, 8.239905, 1.537443], [1.43553, 8.239905, 4.612329], [1.43553, 8.239905, 7.687215], [-1.445135, 11.78812, 1.537443], [-1.445135, 11.78812, 4.612329], [-1.445135, 11.78812, 7.687215], [-1.445135, 11.78812, 10.762101], [2.93513, 3.978178, 0.0], [2.93513, 3.978178, 3.074886], [2.93513, 3.978178, 6.149772], [2.93513, 3.978178, 9.224658], [-0.026764, 7.884474, 3.074886], [-0.026764, 7.884474, 6.149772], [-0.026764, 7.884474, 9.224658], [1.288566, 1.720147, 1.537443], [1.288566, 1.720147, 4.612329], [1.288566, 1.720147, 7.687215], [1.572087, 10.191712, 1.537443], [1.572087, 10.191712, 4.612329], [1.572087, 10.191712, 7.687215], [1.572087, 10.191712, 10.762101], [4.338347, 0.999544, 0.0], [4.338347, 0.999544, 3.074886], [4.338347, 0.999544, 6.149772], [4.338347, 0.999544, 9.224658], [-1.460451, 10.894951, 3.074886], [-1.460451, 10.894951, 6.149772], [-1.460451, 10.894951, 9.224658], [0.015272, 4.7797, 1.537443], [0.015272, 4.7797, 4.612329], [0.015272, 4.7797, 7.687215], [2.88896, 7.11543, 1.537443], [2.88896, 7.11543, 4.612329], [2.88896, 7.11543, 7.687215], [2.88896, 7.11543, 10.762101], [0.15384, 1.95406, 12.281567], [0.15384, 1.95406, 15.320498], [0.15384, 1.95406, 18.359429], [2.766487, 2.062662, 12.281567], [2.766487, 2.062662, 15.320498], [2.766487, 2.062662, 18.359429], [2.766487, 2.062662, 0.0], [0.036774, 5.905395, 12.281567], [0.036774, 5.905395, 15.320498], [0.036774, 5.905395, 18.359429], [2.84716, 5.994374, 12.281567], [2.84716, 5.994374, 15.320498], [2.84716, 5.994374, 18.359429], [2.84716, 5.994374, 0.0], [0.117447, 9.837107, 12.281567], [0.117447, 9.837107, 15.320498], [0.117447, 9.837107, 18.359429], [2.730094, 9.945709, 12.281567], [2.730094, 9.945709, 15.320498], [2.730094, 9.945709, 18.359429], [2.730094, 9.945709, 0.0], [4.309693, 0.04449, 10.762101], [4.309693, 0.04449, 13.801032], [4.309693, 0.04449, 16.839963], [4.309693, 0.04449, 19.878894], [1.57998, 3.887223, 13.801032], [1.57998, 3.887223, 16.839963], [1.57998, 3.887223, 19.878894], [4.192627, 3.995825, 10.762101], [4.192627, 3.995825, 13.801032], [4.192627, 3.995825, 16.839963], [4.192627, 3.995825, 19.878894], [-1.308693, 7.903944, 13.801032], [-1.308693, 7.903944, 16.839963], [-1.308693, 7.903944, 19.878894], [1.303954, 8.012546, 10.762101], [1.303954, 8.012546, 13.801032], [1.303954, 8.012546, 16.839963], [1.303954, 8.012546, 19.878894], [-1.425759, 11.855279, 13.801032], [-1.425759, 11.855279, 16.839963], [-1.425759, 11.855279, 19.878894], [2.983887, 4.061075, 12.281567], [2.983887, 4.061075, 15.320498], [2.983887, 4.061075, 18.359429], [-0.099953, 7.838694, 12.281567], [-0.099953, 7.838694, 15.320498], [-0.099953, 7.838694, 18.359429], [-0.099953, 7.838694, 0.0], [1.36258, 1.88881, 10.762101], [1.36258, 1.88881, 13.801032], [1.36258, 1.88881, 16.839963], [1.36258, 1.88881, 19.878894], [1.521354, 10.01096, 13.801032], [1.521354, 10.01096, 16.839963], [1.521354, 10.01096, 19.878894], [4.352297, 1.077577, 12.281567], [4.352297, 1.077577, 15.320498], [4.352297, 1.077577, 18.359429], [-1.468363, 10.822192, 12.281567], [-1.468363, 10.822192, 15.320498], [-1.468363, 10.822192, 18.359429], [-1.468363, 10.822192, 0.0], [-0.00583, 4.872308, 10.762101], [-0.00583, 4.872308, 13.801032], [-0.00583, 4.872308, 16.839963], [-0.00583, 4.872308, 19.878894], [2.889764, 7.027461, 13.801032], [2.889764, 7.027461, 16.839963], [2.889764, 7.027461, 19.878894]]}, "structure_after_relaxing_A": {"symbols": ["O", "O", "O", "O", "O", "O", "O", "O", "O", "O", "O", "O", "O", "O", "O", "O", "O", "O", "O", "O", "O", "O", "O", "O", "O", "O", "O", "O", "O", "O", "O", "O", "O", "O", "O", "O", "O", "O", "O", "O", "O", "O", "In", "In", "In", "In", "In", "In", "In", "Al", "Al", "Al", "Al", "Al", "Al", "Al", "Al", "Al", "Al", "Al", "Al", "Al", "Al", "Al", "Al", "Al", "Ga", "Ga", "Ga", "Ga", "O", "O", "O", "O", "O", "O", "O", "O", "O", "O", "O", "O", "O", "O", "O", "O", "O", "O", "O", "O", "O", "O", "O", "O", "O", "O", "O", "O", "O", "O", "O", "O", "O", "O", "O", "O", "O", "O", "O", "O", "O", "O", "Ga", "Ga", "Ga", "Ga", "Ga", "Ga", "Ga", "Ga", "Ga", "Ga", "Ga", "Ga", "Ga", "Ga", "Ga", "Ga", "Ga", "Ga", "Ga", "Ga", "Ga", "Ga", "Ga", "Ga", "Ga", "Ga", "Ga", "Ga"], "cell": [[5.809, 0.0, 0.0], [-2.925066, 11.899769, 0.0], [0.0, 0.0, 21.398359]], "positions": [[0.1209, 1.804933, 0.091435], [0.142117, 1.761545, 3.093674], [0.1511, 1.742636, 6.149772], [0.114762, 1.804965, 9.154884], [2.728339, 1.86327, 3.082673], [2.724637, 1.835221, 6.149772], [2.74528, 1.874475, 9.163158], [0.069452, 5.875839, 0.093607], [0.098989, 5.714596, 3.107007], [0.077557, 5.701297, 6.149772], [0.059229, 5.72244, 9.149069], [2.85099, 6.164624, 3.04386], [2.804327, 6.116654, 6.149772], [2.838174, 6.155465, 9.242832], [0.147396, 9.904718, 0.050758], [0.149977, 10.046541, 3.071971], [0.156726, 10.068275, 6.149772], [0.14196, 10.028894, 9.235148], [2.722371, 10.113915, 3.083916], [2.720394, 10.160641, 6.149772], [2.717885, 10.09966, 9.205534], [4.309185, 0.075535, 1.564952], [4.319425, 0.119323, 4.612329], [4.315187, 0.092789, 7.674708], [1.431738, 3.737349, 1.534599], [1.414501, 3.685372, 4.612329], [1.433452, 3.697606, 7.691892], [1.528372, 3.807133, 10.846573], [4.357101, 3.967797, 1.532046], [4.323824, 3.931328, 4.612329], [4.320025, 3.923972, 7.69498], [-1.312471, 8.005919, 1.389237], [-1.394693, 8.044784, 4.612329], [-1.399465, 8.067334, 7.697487], [-1.352679, 7.970955, 10.920596], [1.372587, 8.179514, 1.467357], [1.43553, 8.239905, 4.612329], [1.411538, 8.229776, 7.700948], [-1.443591, 11.83105, 1.613], [-1.445135, 11.78812, 4.612329], [-1.448174, 11.791747, 7.684128], [-1.434837, 11.80025, 10.688589], [2.989895, 4.018207, -0.026318], [2.94738, 4.022699, 3.062087], [2.93513, 3.978178, 6.149772], [2.968339, 4.02966, 9.264061], [-0.047551, 7.862371, 3.036999], [-0.026764, 7.884474, 6.149772], [-0.072009, 7.855209, 9.278858], [1.308272, 1.771619, 1.585244], [1.288566, 1.720147, 4.612329], [1.309881, 1.741643, 7.664227], [1.526471, 10.12605, 1.584593], [1.572087, 10.191712, 4.612329], [1.565845, 10.160278, 7.666473], [1.527461, 10.107894, 10.704862], [4.336123, 1.009217, 0.066243], [4.333878, 1.009577, 3.080881], [4.338347, 0.999544, 6.149772], [4.331941, 1.001842, 9.185985], [-1.469019, 10.875135, 3.098248], [-1.460451, 10.894951, 6.149772], [-1.473506, 10.859752, 9.188442], [0.03751, 4.843912, 1.551692], [0.015272, 4.7797, 4.612329], [0.017755, 4.762303, 7.660478], [2.904868, 7.160181, 1.485065], [2.88896, 7.11543, 4.612329], [2.882575, 7.129278, 7.691278], [2.878367, 7.085987, 10.83394], [0.154467, 1.883121, 12.265135], [0.15384, 1.95406, 15.320498], [0.153359, 1.899466, 18.361957], [2.752666, 2.02387, 12.288726], [2.766487, 2.062662, 15.320498], [2.753706, 2.04747, 18.363202], [2.747654, 1.877524, 0.089822], [0.059185, 5.944964, 12.268987], [0.036774, 5.905395, 15.320498], [0.066943, 5.9391, 18.35198], [2.829773, 5.973107, 12.292556], [2.84716, 5.994374, 15.320498], [2.851204, 6.001479, 18.368707], [2.835265, 6.113407, -0.002542], [0.139119, 9.891776, 12.246063], [0.117447, 9.837107, 15.320498], [0.12283, 9.855904, 18.361972], [2.67955, 10.038681, 12.206156], [2.730094, 9.945709, 15.320498], [2.71803, 9.956456, 18.384738], [2.69164, 10.03976, 0.092441], [4.309677, 0.064762, 10.691656], [4.300811, 0.054112, 13.800122], [4.309693, 0.04449, 16.839963], [4.308032, 0.095644, 19.947807], [1.570199, 3.878482, 13.806825], [1.57998, 3.887223, 16.839963], [1.520817, 3.832098, 19.807164], [4.247733, 3.938253, 10.915005], [4.201368, 4.00135, 13.826291], [4.192627, 3.995825, 16.839963], [4.279222, 3.969539, 19.735848], [-1.315322, 7.919815, 13.824661], [-1.308693, 7.903944, 16.839963], [-1.274961, 7.924831, 19.860918], [1.369504, 8.152685, 10.840179], [1.316457, 8.032196, 13.802671], [1.303954, 8.012546, 16.839963], [1.314518, 8.055035, 19.887401], [-1.433155, 11.832344, 13.789127], [-1.425759, 11.855279, 16.839963], [-1.433184, 11.819242, 19.899551], [2.968055, 4.014194, 12.342895], [2.983887, 4.061075, 15.320498], [2.975954, 4.0407, 18.32112], [-0.074181, 7.900451, 12.343278], [-0.099953, 7.838694, 15.320498], [-0.084442, 7.86925, 18.338778], [-0.049156, 7.887809, -0.043337], [1.306665, 1.799958, 10.710791], [1.353752, 1.857016, 13.790027], [1.36258, 1.88881, 16.839963], [1.293799, 1.825412, 19.920099], [1.53377, 10.043737, 13.779363], [1.521354, 10.01096, 16.839963], [1.526494, 10.073277, 19.926048], [4.335549, 1.046376, 12.24852], [4.352297, 1.077577, 15.320498], [4.333324, 1.065678, 18.378253], [-1.476827, 10.824161, 12.244525], [-1.468363, 10.822192, 15.320498], [-1.4734, 10.82467, 18.362474], [-1.468644, 10.839619, 0.06413], [0.000755, 4.849622, 10.787698], [-0.003723, 4.887598, 13.788197], [-0.00583, 4.872308, 16.839963], [0.014279, 4.927221, 19.882136], [2.893594, 7.022589, 13.804876], [2.889764, 7.027461, 16.839963], [2.908421, 7.089331, 19.85038]]}}, "run_times": ["r²SCAN relaxation of a strained layer in the DFT code (20 atoms): 27 s on 16 vCPUs (AMD EPYC).", "r²SCAN bands and permittivity of a strained layer in the DFT code (20 atoms): 106 s on 16 vCPUs (AMD EPYC).", "r²SCAN, HSE06, dielectric-dependent hybrid and spin–orbit levels of a strained layer in the DFT code (20 atoms): 103 s on 16 vCPUs (AMD EPYC).", "r²SCAN relaxation of a strained layer in the DFT code (20 atoms): 43 s on 16 vCPUs (Intel Xeon).", "r²SCAN bands and permittivity of a strained layer in the DFT code (20 atoms): 545 s on 16 vCPUs (Intel Xeon).", "r²SCAN, HSE06, dielectric-dependent hybrid and spin–orbit levels of a strained layer in the DFT code (20 atoms): 74 s on 16 vCPUs (AMD EPYC).", "r²SCAN relaxation of the superlattice (140 atoms): 102 s on 16 vCPUs (AMD EPYC)."]}